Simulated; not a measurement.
{"formula": "Ba2Cu2F7", "space_group": "P-1", "property": "dielectric response", "method": {"name": "PBEsol+U (U = 7 eV on Cu) perturbation theory, at 0 K, in its magnetic order", "program": "dft", "known_error": "In our tests of PBEsol on magnetic insulators, nearly all with a U, the electronic permittivity was typically 17% above the measured one (17 crystals, whose mean errors ran from 5 to 40%), and the static one typically 15% off, mostly too high, and at worst by about 43% (19, many measured at room temperature)."}, "notes": ["The remaining notes are on the crystal's structure and ground state.", "r²SCAN can choose the wrong magnetic order, or give one to a crystal that really has none."], "caution": "Some of these results are doubtful; see the notes after them.", "values": {"static_permittivity": null, "electronic_permittivity": null, "ionic_permittivity": null, "refractive_index": null, "principal_refractive_indices": null, "birefringence": null, "reflectance_below_the_gap": null, "electronic_polarisability_Å3_per_formula_unit": null, "static_permittivity_tensor": null, "electronic_permittivity_tensor": null, "born_charges_e": null, "infrared_active_frequencies_cm-1": null, "permittivity_that_each_adds": null, "other_optical_frequencies_cm-1": null, "highest_polar_longitudinal_frequency_cm-1": null}, "structure": {"cell": {"a": 4.972, "b": 6.151, "c": 6.78, "alpha": 66.16, "beta": 82.35, "gamma": 82.39}, "sites": [["Ba", "2i", 0.2486, 0.6157, 0.2322], ["Cu", "2i", 0.2353, 0.9962, 0.6401], ["F", "1a", 0, 0, 0], ["F", "2i", 0.0558, 0.7784, 0.5571], ["F", "2i", 0.3257, 0.297, 0.6411], ["F", "2i", 0.4785, 0.7509, 0.8307]], "relaxed_in": "r²SCAN", "starting_structure": "a calculated one from the Alexandria database"}, "ground_state": {"method": "r²SCAN", "program": "dft", "energy_above_hull_meV_per_atom": 135, "magnetic_order": "ferromagnetic", "kind_of_order_is_decided_in_this_method": false}, "notes_on_the_results": {"notes": ["In r²SCAN the gap is under 0.3 eV, so the crystal was relaxed again in PBEsol+U, with a U of 7 eV on Cu. These results are for that crystal, and the structure that is given is the one from which it began. The new cell is 0.9% smaller, and its gap on the k-mesh is 0.27 eV.", "The numbers that follow are only as calculated, and are too unsure to count as results. In PBEsol+U the least direct gap is only 0.27 eV, under our limit of 0.3 eV, below which the response to a field may not be converged.", "Electronic permittivity ε∞, with the ions held: principal values of 2.52, 3.81 and 8.23, with a mean of 4.85. Well below the gap and above the vibrations, the mean gives a refractive index of 2.203, and the birefringence is 1.282. The least direct gap is only 0.27 eV in PBEsol+U, whose gaps are usually too narrow, so the electronic permittivity and the figures that grow with it may be too large. In our tests r²SCAN's ε∞ was 7% above measurement in GaAs, but 29% in Cu₂O, whose band edge has d states.", "Born charges in e, as means over directions: Ba +2.82 (principal values +2.50, +2.82 and +3.14), Cu +0.81 (principal values −0.54, +1.09 and +1.88), F1 −1.70 (principal values −3.45, −1.58 and −0.06), F2 +0.86 (principal values −1.33, −0.88 and +4.79), F3 −1.69 (principal values −4.04, −0.87 and −0.17), F4 −1.95 (principal values −4.36, −1.31 and −0.19).", "The static permittivity is too unsure to count as a result. A vibration at Γ is imaginary, at 465i cm⁻¹, so in PBEsol+U the crystal would distort, unless zero-point motion or heat holds it. The ions' response holds only at a minimum. Moving the atoms along the vibration at 465i cm⁻¹ would lower the space group to P1. From the electrons and the real vibrations alone, the static permittivity would be principal values of 8.32, 13.7 and 27.8, with a mean of 16.6. That leaves out a polar vibration that came out imaginary or at zero, so a real crystal's value may be far higher for a field along that vibration's dipole.", "Optical vibrations at Γ, without the longitudinal shift, run from 465i to 419 cm⁻¹, and number 30. The lowest optical vibration's kinetic energy is 96% F, and the highest one's 91% F. With the field that a long polar wave brings, the highest frequency in any direction is 435 cm⁻¹, and that vibration's kinetic energy is 82% F and 16% Cu.", "By site, the lowest vibration's kinetic energy is 52% F2, 20% F4 and 16% F3.", "The remaining notes are on the crystal's structure and ground state.", "The magnetic order is undecided, since the lowest states are too close to rank with confidence.", "Without a U, the gap in r²SCAN of a compound with moments on an open d shell can be several times too narrow."]}, "run_times": {"this_property": ["PBEsol+U single point, 4 runs (11 atoms, spin-polarised): from 11 s (36 k-points, light settings) to 20 s (60 k-points) on 4 vCPUs (Intel Xeon), summing to 64 s.", "PBEsol+U single point, 2 runs (11 atoms, spin-polarised): 18 s (216 k-points) and 22 s (288 k-points) on 16 vCPUs (Intel Xeon).", "PBEsol+U search for the lowest filling of the orbitals, 2 runs (11 atoms, 18 k-points, spin-polarised, light settings): 11 to 44 s each on 4 vCPUs (Intel Xeon).", "PBEsol+U relaxation (11 atoms, 100 k-points, spin-polarised, 8 steps): 21 s on 16 vCPUs (Intel Xeon).", "PBEsol+U single point with band energies, 2 runs (11 atoms, 216 k-points, spin-polarised): 18 s (bands at 78 k-points) and 42 s (bands at 355 k-points) on 16 vCPUs (Intel Xeon).", "PBEsol+U DFPT Γ-point phonons, permittivity and Born charges with their ground state (11 atoms, 216 k-points, further k-points of its own for the field's response, spin-polarised): 8.5 min on 16 vCPUs (Intel Xeon).", "Together these used 2.9 vCPU-hours."]}}